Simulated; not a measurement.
{"formula": "C12H10CuN2O6", "space_group": "Cc", "property": "band gap", "method": {"name": "HSE06, without phonons or spin–orbit coupling", "program": "dft", "known_error": "In our tests on nine magnetic oxides of copper, HSE06's gap was always wider than the measured one, by 1.4 eV on average."}, "notes": ["Excitations within a partly filled d shell can absorb light far below this gap.", "Coordinates of k are in the reciprocal axes of the conventional cell.", "The remaining notes are on the crystal's structure and ground state.", "r²SCAN binds monovalent Cu in oxides too weakly against divalent Cu and the metal, by about 0.1 eV for each Cu atom in our test against measurement. So it makes Cu₂O unstable against CuO and Cu, though the real one is stable.", "r²SCAN+rVV10 can choose the wrong magnetic order, or give one to a crystal that really has none."], "values": {"band_gap_eV": 2.63, "gap_type": "indirect, but nearly direct", "valence_top_at": "zone-boundary point k = (0.5, 0.5, 0)", "conduction_bottom_at": "zone-boundary point k = (0, 0, 0.5)", "least_direct_gap_eV": 2.64, "least_direct_gap_at": "zone-boundary point k = (0.5, 0.5, −0.5)", "sizes_of_the_largest_moments_within_atomic_spheres_μB": {"Cu": 0.75}}, "structure": {"cell": {"a": 11.277, "b": 8.283, "c": 12.259, "beta": 94.66}, "sites": [["N", "4a", 0, 0.0162, 0], ["N", "4a", 0.0096, 0.0227, 0.3213], ["H", "4a", 0.0412, 0.318, 0.0558], ["H", "4a", 0.1274, 0.4147, 0.5437], ["H", "4a", 0.1358, 0.2092, 0.7311], ["H", "4a", 0.2088, 0.1743, 0.2424], ["H", "4a", 0.1924, 0.1522, 0.4954], ["H", "4a", 0.2198, 0.4844, 0.7182], ["H", "4a", 0.2397, 0.1197, 0.1237], ["H", "4a", 0.3372, 0.134, 0.4476], ["H", "4a", 0.3048, 0.2991, 0.5314], ["H", "4a", 0.3549, 0.1078, 0.9115], ["Cu", "4a", 0.0147, 0.0283, 0.1616], ["C", "4a", 0.0336, 0.0807, 0.9053], ["C", "4a", 0.0814, 0.3509, 0.9818], ["C", "4a", 0.0827, 0.2417, 0.895], ["C", "4a", 0.1304, 0.4964, 0.4752], ["C", "4a", 0.1309, 0.2927, 0.7988], ["C", "4a", 0.181, 0.4497, 0.3801], ["C", "4a", 0.1787, 0.4454, 0.7907], ["C", "4a", 0.2685, 0.2177, 0.4675], ["C", "4a", 0.3938, 0.2808, 0.0571], ["C", "4a", 0.4151, 0.2152, 0.789], ["C", "4a", 0.4507, 0.3698, 0.973], ["C", "4a", 0.4574, 0.3449, 0.8626], ["O", "4a", 0.1795, 0.1132, 0.178], ["O", "4a", 0.2359, 0.3053, 0.3689], ["O", "4a", 0.341, 0.1497, 0.0337], ["O", "4a", 0.3645, 0.0897, 0.8305], ["O", "4a", 0.3992, 0.3466, 0.151], ["O", "4a", 0.4266, 0.227, 0.6902]], "relaxed_in": "r²SCAN+rVV10", "starting_structure": "a measured one from the Crystallography Open Database"}, "ground_state": {"method": "r²SCAN+rVV10", "program": "dft", "energy_above_hull_meV_per_atom": 211, "band_gap_eV": 1.11, "magnetic_order": "antiferromagnetic"}, "notes_on_the_results": {"notes": ["The remaining notes are on the crystal's structure and ground state.", "Its volume ends 5% smaller than in the measured structure from which it began. The calculation leaves out thermal and zero-point expansion."]}, "run_times": {"this_property": ["HSE06 single point with band energies (62 atoms, 16 k-points, bands at 4 k-points, spin-polarised): 3.9 min on 16 vCPUs (AMD EPYC)."]}}